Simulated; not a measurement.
{"formula": "Ag2PdPt3S8", "space_group": "P2/m", "property": "band gap", "method": {"name": "HSE06, without phonons or spin–orbit coupling, but for the values that name the coupling", "program": "dft", "known_error": "In our tests on nine compounds of Pd, Pt or Ir without moments, none an oxide, fluoride or chloride, HSE06 missed the measured gap by 0.3 eV on average, either way."}, "notes": ["HSE06's band edges were sought on its k-mesh, at points where the ground state's bands lie at or near their edges, and where its own levels pointed to a narrower gap. So a place that symmetry doesn't fix is usually taken from those bands, and is only rough.", "The change that spin–orbit coupling makes to the gap is from HSE06 made self-consistent with it.", "Coordinates of k are in the reciprocal axes of the conventional cell."], "values": {"band_gap_eV": 0.76, "gap_type": "indirect", "valence_top_at": "zone-boundary point k = (0, 0.5, 0)", "conduction_bottom_at": "near k = (0.31, 0.5, 0.23)", "least_direct_gap_eV": 1.05, "least_direct_gap_at": "zone-boundary point k = (0.5, 0.5, 0)", "band_gap_with_spin_orbit_eV": 0.76, "least_direct_gap_with_spin_orbit_eV": 0.99}, "structure": {"cell": {"a": 6.282, "b": 7.164, "c": 6.8, "beta": 117.36}, "sites": [["Ag", "2m", 0.2218, 0, 0.4051], ["Pd", "1b", 0, 0.5, 0], ["Pt", "1h", 0.5, 0.5, 0.5], ["Pt", "2j", 0.5, 0.2548, 0], ["S", "2m", 0.2536, 0, 0.7861], ["S", "2n", 0.2315, 0.5, 0.7943], ["S", "4o", 0.3005, 0.2793, 0.2251]], "relaxed_in": "r²SCAN", "starting_structure": "a calculated one, made by putting other elements into a structure from the Materials Project or the Crystallography Open Database and relaxing it with the learned potential PET-OMat"}, "ground_state": {"method": "r²SCAN", "program": "dft", "energy_above_hull_meV_per_atom": 19, "band_gap_eV": 0.21, "band_gap_with_spin_orbit_eV": 0.22, "magnetic_order": "none"}, "run_times": {"this_property": ["HSE06 single point with band energies, 2 runs (14 atoms): 21 s (20 k-points, bands at 2 k-points) and 61 s (72 k-points, bands at 8 k-points) on 16 vCPUs (AMD EPYC).", "HSE06 single point (14 atoms, 72 k-points): 4.8 min on 16 vCPUs (AMD EPYC).", "HSE06+SOC single point with band energies (14 atoms, 20 k-points, bands at 2 k-points): 1.9 min on 32 vCPUs (AMD EPYC).", "Together these used 2.7 vCPU-hours."]}}